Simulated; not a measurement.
{"series": "Liners between two crystals of Al(111)", "what_changes": "the liner, which is one sheet, a film of about 1 nm, or a few such films", "about": "These values are gathered from the members' own records, and the series may have further members that aren't given here. A pair of members is compared in the methods that have both. The methods disagree on it if two put it in opposite orders, each by more than any stated margin, and it's otherwise too close to tell if one is within that margin. Signs are counted likewise. A percentage is null where the mean size is within the margin. Agreement between methods doesn't show that they're right.", "quantities": [{"quantity": "the specific resistance at 300 K, in fΩ m²", "methods_and_checks": [{"for": ["4 atomic planes of Ru(0001)", "4 atomic planes of Ta(110)", "4 atomic planes of TiN(001)", "7 atomic planes of N-terminated TiN(111)", "7 atomic planes of N-terminated rock-salt TaN(111)", "7 atomic planes of Ta-terminated rock-salt TaN(111)", "7 atomic planes of Ti-terminated TiN(111)", "one sheet of graphene"], "about": "Landauer transmission at zero bias between perfect leads, by plane-wave DFT, with every method on one structure. The value is 1/G − (1/G₁ + 1/G₂)/2, where G₁ and G₂ are the ballistic conductances of the two leads alone. This method missed its lab check. On sharp joins of 27 pairs of elemental metals, the main method differed from the resistances measured in cold, mostly sputtered multilayers by a factor of 1.8 on average, with 16 too high, and several off by over threefold. A magnet counted by a quarter of the sum of its two spins' resistances. Without the 4 pairs that mix most in those samples the mean factor was 1.6. Where two pairs' measurements differ by over 75%, it ordered them rightly 83% of the time. Through a layer of h-BN it was many orders of magnitude under the one measurement, whose transferred sheet may not have been in clean contact. We found no usable measurement for a conducting liner, a residue or a compound's join."}, {"for": ["about 10 Å of melt-quenched TaN", "about 10 Å of melt-quenched TiN"], "about": "Landauer transmission at zero bias between perfect leads, by plane-wave DFT, with every method on one structure. The value is 1/G − (1/G₁ + 1/G₂)/2, where G₁ and G₂ are the ballistic conductances of the two leads alone. Each quenched film is another random sample. In our first ten, a film's three samples spanned a median 19% in resistance, and 5% (but up to 42%) in rigid work. So a difference of that size between members may be chance, however well the methods agree on it. This method missed its lab check. On sharp joins of 27 pairs of elemental metals, the main method differed from the resistances measured in cold, mostly sputtered multilayers by a factor of 1.8 on average, with 16 too high, and several off by over threefold. A magnet counted by a quarter of the sum of its two spins' resistances. Without the 4 pairs that mix most in those samples the mean factor was 1.6. Where two pairs' measurements differ by over 75%, it ordered them rightly 83% of the time. Through a layer of h-BN it was many orders of magnitude under the one measurement, whose transferred sheet may not have been in clean contact. We found no usable measurement for a conducting liner, a residue or a compound's join."}], "members": [{"member": "4 atomic planes of Ru(0001)", "note": "4:4:4 cells of Al:Ru:Al, with their closest rows 0° apart and strains of up to 3.0%.", "r²SCAN": 1.41, "PBEsol": 1.41, "LAK": 1.45}, {"member": "4 atomic planes of Ta(110)", "note": "6:5:6 cells of Al:Ta:Al, with their closest rows 19° apart and strains of up to 3.1%.", "r²SCAN": 1.8, "PBEsol": 1.6, "LAK": 1.94}, {"member": "4 atomic planes of TiN(001)", "note": "12:10:12 cells of Al:TiN:Al, with their closest rows of metal atoms 0° apart and strains of up to 3.7%. Other forms, in r²SCAN: 1.85 (0.01 J/m² higher).", "r²SCAN": 1.8, "PBEsol": 1.75, "LAK": 1.79}, {"member": "7 atomic planes of N-terminated TiN(111)", "note": "4:4:4 cells of Al:TiN:Al, with their closest rows of metal atoms 0° apart and strains of up to 3.7%.", "r²SCAN": 2.53, "PBEsol": 2.38, "LAK": 2.66}, {"member": "7 atomic planes of N-terminated rock-salt TaN(111)", "note": "16:13:16 cells of Al:TaN:Al, with their closest rows of metal atoms 14° apart and strains of up to 0.5%. At the TaN's face with the lower Al, the outer N atoms have slipped sideways, to lie nearly over the next N plane's, as in WC-type TaN. At the TaN's face with the upper Al, the outer N atoms have slipped sideways, to lie nearly over the next N plane's, as in WC-type TaN. In single points by PBEsol and RPBE, a form with whole crystals is lower. Other forms, in r²SCAN: 13.8 (0.00 J/m² higher), 9.05 (0.10 J/m² higher, the lowest with whole crystals) and 8.85 (0.10 J/m² higher, with whole crystals). In r²SCAN a form that is only 0.002 J/m² higher has 1.25 times this resistance, so the value hangs on which of them forms.", "r²SCAN": 11.0, "PBEsol": 8.51, "LAK": 13.6}, {"member": "7 atomic planes of Ta-terminated rock-salt TaN(111)", "note": "16:13:16 cells of Al:TaN:Al, with their closest rows of metal atoms 14° apart and strains of up to 0.5%. These values are for the TaN's ideal Ta face. The lowest form that we found with N moved out from beneath such a face (5 N at the lower face and 5 N at the upper face, where each plane has 13 sites) is 0.73 J/m² lower in r²SCAN (10% of the two interfaces' summed works). Its resistance in fΩ m² is 3.17 in r²SCAN, 2.89 in PBEsol and 3.32 in LAK.", "r²SCAN": 3.02, "PBEsol": 2.82, "LAK": 3.06}, {"member": "7 atomic planes of Ti-terminated TiN(111)", "note": "4:4:4 cells of Al:TiN:Al, with their closest rows of metal atoms 0° apart and strains of up to 3.7%.", "r²SCAN": 7.97, "PBEsol": 8.66, "LAK": 7.28}, {"member": "about 10 Å of melt-quenched TaN", "note": "The film is partly ordered: in its most ordered slice of 16 heavy atoms, the strongest Bragg peak off the normal has 0.88 of a lattice's amplitude, against 0.70 for random places. Of its 35 N atoms, the lower lead bonds to 3 and the upper to 5. Other samples, in r²SCAN: 3.45 (0.32 J/m² higher) and 3.97 (0.69 J/m² higher).", "r²SCAN": 3.97, "PBEsol": 3.62, "LAK": 4.18}, {"member": "about 10 Å of melt-quenched TiN", "note": "The film is disordered, apart from any layering: in its most ordered slice of 16 heavy atoms, the strongest Bragg peak off the normal has 0.82 of a lattice's amplitude, against 0.70 for random places. Of its 38 N atoms, the lower lead bonds to 9 and the upper to 6. So its formula is only what was put in, and its own metal has less N to itself than in bulk TiN. Other samples, in r²SCAN: 3.37 (0.27 J/m² higher) and 3.75 (0.74 J/m² higher).", "r²SCAN": 3.8, "PBEsol": 3.5, "LAK": 3.94}, {"member": "one sheet of graphene", "note": "3:4:3 cells of Al:C:Al, with their closest rows (zigzag in the sheet) 30° apart and strains of up to 0.2%.", "r²SCAN": 53.0, "PBEsol": 43.4, "LAK": 58.7}], "agreement": {"margin": 0.02, "all methods": {"on_each_member's_sign": {"agree": 10, "disagree": 0}, "on_each_pair's_order": {"agree": 43, "disagree": 2}}, "PBEsol against r²SCAN": {"on_each_member's_sign": {"agree": 10, "disagree": 0}, "on_each_pair's_order": {"agree": 43, "disagree": 1, "too_close_to_tell": 1}, "mean_difference": -1.27, "mean_absolute_difference_as_percent_of_the_mean_size": 15.5, "mean_absolute_difference_in_changes_between_members_as_percent_of_their_mean_size": 19.8}, "LAK against r²SCAN": {"on_each_member's_sign": {"agree": 10, "disagree": 0}, "on_each_pair's_order": {"agree": 44, "disagree": 0, "too_close_to_tell": 1}, "mean_difference": 0.83, "mean_absolute_difference_as_percent_of_the_mean_size": 10.7, "mean_absolute_difference_in_changes_between_members_as_percent_of_their_mean_size": 13.6}}}, {"quantity": "the work of adhesion (the least, where several interfaces were parted), in J/m²", "methods_and_checks": ["Plane-wave DFT, at 0 K, with the other methods as single points. Works of adhesion missed our lab check, on 12 similar pairs, nearly all with Cu. Clean cells at 0 K differed from the measurements, most of which were made hot, by 99% of their size on average (10 too high)."], "members": [{"member": "4 atomic planes of Ru(0001)", "note": "4:4:4 cells of Al:Ru:Al, with their closest rows 0° apart and strains of up to 3.0%.", "r²SCAN": 4.84, "PBEsol": 5.0, "RPBE": 4.12}, {"member": "4 atomic planes of Ta(110)", "note": "6:5:6 cells of Al:Ta:Al, with their closest rows 19° apart and strains of up to 3.1%.", "r²SCAN": 3.48, "PBEsol": 3.51, "RPBE": 2.96}, {"member": "4 atomic planes of TiN(001)", "note": "12:10:12 cells of Al:TiN:Al, with their closest rows of metal atoms 0° apart and strains of up to 3.7%.", "r²SCAN": 0.92, "PBEsol": 1.26, "RPBE": 0.61}, {"member": "7 atomic planes of N-terminated TiN(111)", "note": "4:4:4 cells of Al:TiN:Al, with their closest rows of metal atoms 0° apart and strains of up to 3.7%.", "r²SCAN": 4.83, "PBEsol": 5.14, "RPBE": 3.75}, {"member": "7 atomic planes of N-terminated rock-salt TaN(111)", "note": "16:13:16 cells of Al:TaN:Al, with their closest rows of metal atoms 14° apart and strains of up to 0.5%. At the TaN's face with the lower Al, the outer N atoms have slipped sideways, to lie nearly over the next N plane's, as in WC-type TaN. At the TaN's face with the upper Al, the outer N atoms have slipped sideways, to lie nearly over the next N plane's, as in WC-type TaN. In single points by PBEsol and RPBE, a form with whole crystals is lower. Its work is counted to the lower of two forms of the bare TaN, rebuilt or as cut, and so needn't be that of a quick cleavage. No cut within the TaN was tried, and one may be weaker.", "r²SCAN": 1.52, "PBEsol": 1.64, "RPBE": 0.98}, {"member": "7 atomic planes of Ta-terminated rock-salt TaN(111)", "note": "16:13:16 cells of Al:TaN:Al, with their closest rows of metal atoms 14° apart and strains of up to 0.5%. These values are for the TaN's ideal Ta face. The lowest form that we found with N moved out from beneath such a face (5 N at the lower face and 5 N at the upper face, where each plane has 13 sites) is 0.73 J/m² lower in r²SCAN (10% of the two interfaces' summed works). Parting that form where it has such N takes 2.49 and 2.41 J/m² in r²SCAN, counted to bare TaN that keeps the moved N, and not to the ideal bare face, which mostly lies higher.", "r²SCAN": 3.68, "PBEsol": 3.73, "RPBE": 3.11}, {"member": "7 atomic planes of Ti-terminated TiN(111)", "note": "4:4:4 cells of Al:TiN:Al, with their closest rows of metal atoms 0° apart and strains of up to 3.7%.", "r²SCAN": 4.18, "PBEsol": 4.26, "RPBE": 3.63}, {"member": "one sheet of graphene", "note": "3:4:3 cells of Al:C:Al, with their closest rows (zigzag in the sheet) 30° apart and strains of up to 0.2%.", "r²SCAN+rVV10": 0.35, "rev-vdW-DF2": 0.35, "vdW-DF-cx": 0.38}], "agreement": {"margin": 0.05, "all methods": {"on_each_member's_sign": {"agree": 8, "disagree": 0}, "on_each_pair's_order": {"agree": 20, "disagree": 1}}, "PBEsol against r²SCAN": {"on_each_member's_sign": {"agree": 7, "disagree": 0}, "on_each_pair's_order": {"agree": 20, "disagree": 0, "too_close_to_tell": 1}, "mean_difference": 0.156, "mean_absolute_difference_as_percent_of_the_mean_size": 4.6, "mean_absolute_difference_in_changes_between_members_as_percent_of_their_mean_size": 8.0}, "RPBE against r²SCAN": {"on_each_member's_sign": {"agree": 7, "disagree": 0}, "on_each_pair's_order": {"agree": 20, "disagree": 0, "too_close_to_tell": 1}, "mean_difference": -0.613, "mean_absolute_difference_as_percent_of_the_mean_size": 18.3, "mean_absolute_difference_in_changes_between_members_as_percent_of_their_mean_size": 14.4}}}, {"quantity": "the least rigid work of separation that was found, in J/m²", "methods_and_checks": ["Plane-wave DFT, at 0 K, with the other methods as single points. Each quenched film is another random sample. In our first ten, a film's three samples spanned a median 19% in resistance, and 5% (but up to 42%) in rigid work. So a difference of that size between members may be chance, however well the methods agree on it. The stack is parted at the weakest rigid cut that was found, which may run through the film, along one of its faces or just inside a lead. The rigid work of separation leaves each half's atoms as they were. Works of adhesion missed our lab check, on 12 similar pairs, nearly all with Cu. Clean cells at 0 K differed from the measurements, most of which were made hot, by 99% of their size on average (10 too high)."], "members": [{"member": "about 10 Å of melt-quenched TaN", "note": "The film is partly ordered: in its most ordered slice of 16 heavy atoms, the strongest Bragg peak off the normal has 0.88 of a lattice's amplitude, against 0.70 for random places. Of its 35 N atoms, the lower lead bonds to 3 and the upper to 5. The cut leaves the film whole, and tears 12 Al from the upper lead (whose planes have 12). Other samples, in r²SCAN: 1.89 and 1.71.", "r²SCAN": 1.73, "PBEsol": 1.84, "RPBE": 1.43}, {"member": "about 10 Å of melt-quenched TiN", "note": "The film is disordered, apart from any layering: in its most ordered slice of 16 heavy atoms, the strongest Bragg peak off the normal has 0.82 of a lattice's amplitude, against 0.70 for random places. Of its 38 N atoms, the lower lead bonds to 9 and the upper to 6. So its formula is only what was put in, and its own metal has less N to itself than in bulk TiN. The cut leaves the film whole, and tears 24 Al from the upper lead (whose planes have 12). Other samples, in r²SCAN: 1.87 and 1.91.", "r²SCAN": 1.64, "PBEsol": 1.78, "RPBE": 1.34}], "agreement": {"margin": 0.05, "all methods": {"on_each_member's_sign": {"agree": 2, "disagree": 0}, "on_each_pair's_order": {"agree": 1, "disagree": 0}}, "PBEsol against r²SCAN": {"on_each_member's_sign": {"agree": 2, "disagree": 0}, "on_each_pair's_order": {"agree": 1, "disagree": 0}, "mean_difference": 0.125, "mean_absolute_difference_as_percent_of_the_mean_size": 7.4, "mean_absolute_difference_in_changes_between_members_as_percent_of_their_mean_size": 33.3}, "RPBE against r²SCAN": {"on_each_member's_sign": {"agree": 2, "disagree": 0}, "on_each_pair's_order": {"agree": 1, "disagree": 0}, "mean_difference": -0.3, "mean_absolute_difference_as_percent_of_the_mean_size": 17.8, "mean_absolute_difference_in_changes_between_members_as_percent_of_their_mean_size": 0.0}}}]}